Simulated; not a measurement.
{"series": "Core levels after adsorption of compounds of Ru on hydroxylated monoclinic ZrO₂(-111), with 4.5 bridging OH per nm²", "what_changes": "the ligands", "about": "These values are gathered from the members' own records, and the series may have further members that aren't given here. A pair of members is compared in the methods that have both. The methods disagree on it if two put it in opposite orders, each by more than any stated margin, and it's otherwise too close to tell if one is within that margin. Signs are counted likewise. A percentage is null where the mean size is within the margin. Agreement between methods doesn't show that they're right.", "quantities": [{"quantity": "Ru 3d5/2 binding energy from the clean face's vacuum level, in eV", "methods_and_checks": ["Plane-wave PAW DFT in VASP 6.6.1, as the difference of total energies with and without a core hole, corrected on a surface for the hole's periodic images. Each functional takes the same structure, which r²SCAN+rVV10 in our DFT code relaxed, mostly from a learned potential's proposal. Each element's binding energies are tied to one measured line, so the functionals' agreement on their size shows little, and it's their changes between members that test them. The runs have a frozen core, and on our test molecules r²SCAN's 2p shifts of Al, Si, P and S were on average 6 to 7% larger than all-electron PySCF's, by up to 0.6 eV, and some metals' were off by as large a share or more. A small shift whose initial- and final-state parts nearly cancel can be off by a larger one. A member with unlike atoms of an element gives the sort that its note names. Unless the quantity names an element, that atom can be of another element from one member to the next, as the one that binds comes first. Outside metals each face has its own zero, its vacuum level, so a change of binding energy between faces includes that of their potentials, and spectra wouldn't show it as it stands. Members can differ in their site and coverage, and their own records have the known errors."], "members": [{"member": "RuO4", "note": "3d5/2 of Ru in RuO4, bonded to 4 O, and to 2 O of the surface; its own record has a doubt; its sort is unchecked against measurements. Its energy was slow to settle, probably as electrons drifted into a level that the hole pulls down, so every functional's value may include some or all of that transfer. Its values, but for PBEsol's, are from a second start, which stops sooner, with less transfer of electrons, and where a transfer is real the first may be the better.", "r²SCAN": 291.98, "HSE06": 292.76, "PBEsol": 291.18}, {"member": "Ru(chd)(CO)3", "note": "3d5/2 of Ru in Ru(chd)(CO)3, bonded to 7 C; its sort is unchecked against measurements", "r²SCAN": 286.97, "HSE06": 286.82, "PBEsol": 286.73}, {"member": "RuCpEt(CO)2", "note": "3d5/2 of Ru in RuCpEt(CO)2, bonded to 8 C; its sort is unchecked against measurements", "r²SCAN": 287.09, "HSE06": 287.0, "PBEsol": 286.83}, {"member": "Ru(EtCp)2", "note": "3d5/2 of Ru in Ru(EtCp)2, bonded to 10 C; its sort is unchecked against measurements", "r²SCAN": 285.04, "HSE06": 285.05, "PBEsol": 284.92}], "agreement": {"margin": 0.1, "all methods": {"on_each_member's_sign": {"agree": 4, "disagree": 0}, "on_each_pair's_order": {"agree": 5, "disagree": 0, "too_close_to_tell": 1}}, "HSE06 against r²SCAN": {"on_each_member's_sign": {"agree": 4, "disagree": 0}, "on_each_pair's_order": {"agree": 6, "disagree": 0}, "mean_difference": 0.137, "mean_absolute_difference_as_percent_of_the_mean_size": 0.1, "mean_absolute_difference_in_changes_between_members_as_percent_of_their_mean_size": 13.8}, "PBEsol against r²SCAN": {"on_each_member's_sign": {"agree": 4, "disagree": 0}, "on_each_pair's_order": {"agree": 5, "disagree": 0, "too_close_to_tell": 1}, "mean_difference": -0.355, "mean_absolute_difference_as_percent_of_the_mean_size": 0.1, "mean_absolute_difference_in_changes_between_members_as_percent_of_their_mean_size": 9.8}}}, {"quantity": "shift of the named atom's line from the free molecule's, in eV", "methods_and_checks": ["Plane-wave PAW DFT in VASP 6.6.1, as the difference of total energies with and without a core hole, corrected on a surface for the hole's periodic images. Each functional takes the same structure, which r²SCAN+rVV10 in our DFT code relaxed, mostly from a learned potential's proposal. Each element's binding energies are tied to one measured line, so the functionals' agreement on their size shows little, and it's their changes between members that test them. The runs have a frozen core, and on our test molecules r²SCAN's 2p shifts of Al, Si, P and S were on average 6 to 7% larger than all-electron PySCF's, by up to 0.6 eV, and some metals' were off by as large a share or more. A small shift whose initial- and final-state parts nearly cancel can be off by a larger one. A member with unlike atoms of an element gives the sort that its note names. Unless the quantity names an element, that atom can be of another element from one member to the next, as the one that binds comes first. Outside metals each face has its own zero, its vacuum level, so a change of binding energy between faces includes that of their potentials, and spectra wouldn't show it as it stands. Members can differ in their site and coverage, and their own records have the known errors."], "members": [{"member": "RuO4", "note": "3d5/2 of Ru in RuO4, bonded to 4 O, and to 2 O of the surface; counted from free RuO4's Ru bonded to 4 O; its own record has a doubt; its sort is unchecked against measurements. Its energy was slow to settle, probably as electrons drifted into a level that the hole pulls down, so every functional's value may include some or all of that transfer. Its values, but for PBEsol's, are from a second start, which stops sooner, with less transfer of electrons, and where a transfer is real the first may be the better.", "r²SCAN": -3.67, "HSE06": -3.46, "PBEsol": -3.66}, {"member": "Ru(chd)(CO)3", "note": "3d5/2 of Ru in Ru(chd)(CO)3, bonded to 7 C; counted from free Ru(chd)(CO)3's Ru bonded to 7 C; its sort is unchecked against measurements", "r²SCAN": -0.45, "HSE06": -0.45, "PBEsol": -0.51}, {"member": "RuCpEt(CO)2", "note": "3d5/2 of Ru in RuCpEt(CO)2, bonded to 8 C; counted from free RuCpEt(CO)2's Ru bonded to 8 C; its sort is unchecked against measurements", "r²SCAN": -0.18, "HSE06": -0.19, "PBEsol": -0.25}, {"member": "Ru(EtCp)2", "note": "3d5/2 of Ru in Ru(EtCp)2, bonded to 10 C; counted from free Ru(EtCp)2's Ru bonded to 10 C; its sort is unchecked against measurements", "r²SCAN": -0.44, "HSE06": -0.43, "PBEsol": -0.51}], "agreement": {"margin": 0.1, "all methods": {"on_each_member's_sign": {"agree": 4, "disagree": 0}, "on_each_pair's_order": {"agree": 5, "disagree": 0, "too_close_to_tell": 1}}, "HSE06 against r²SCAN": {"on_each_member's_sign": {"agree": 4, "disagree": 0}, "on_each_pair's_order": {"agree": 5, "disagree": 0, "too_close_to_tell": 1}, "mean_difference": 0.0525, "mean_absolute_difference_as_percent_of_the_mean_size": 4.9, "mean_absolute_difference_in_changes_between_members_as_percent_of_their_mean_size": 6.4}, "PBEsol against r²SCAN": {"on_each_member's_sign": {"agree": 4, "disagree": 0}, "on_each_pair's_order": {"agree": 5, "disagree": 0, "too_close_to_tell": 1}, "mean_difference": -0.0475, "mean_absolute_difference_as_percent_of_the_mean_size": 4.4, "mean_absolute_difference_in_changes_between_members_as_percent_of_their_mean_size": 2.4}}}, {"quantity": "O 1s binding energy from the clean face's vacuum level, in eV", "methods_and_checks": ["Plane-wave PAW DFT in VASP 6.6.1, as the difference of total energies with and without a core hole, corrected on a surface for the hole's periodic images. Each functional takes the same structure, which r²SCAN+rVV10 in our DFT code relaxed, mostly from a learned potential's proposal. Each element's binding energies are tied to one measured line, so the functionals' agreement on their size shows little, and it's their changes between members that test them. The runs have a frozen core, and on our test molecules r²SCAN's 2p shifts of Al, Si, P and S were on average 6 to 7% larger than all-electron PySCF's, by up to 0.6 eV, and some metals' were off by as large a share or more. A small shift whose initial- and final-state parts nearly cancel can be off by a larger one. A member with unlike atoms of an element gives the sort that its note names. Unless the quantity names an element, that atom can be of another element from one member to the next, as the one that binds comes first. Outside metals each face has its own zero, its vacuum level, so a change of binding energy between faces includes that of their potentials, and spectra wouldn't show it as it stands. Members can differ in their site and coverage, and their own records have the known errors."], "members": [{"member": "RuO4", "note": "1s of O in RuO4, bonded to Ru, and to Zr of the surface; its own record has a doubt; its sort is unchecked against measurements. Its energy was slow to settle, probably as electrons drifted into a level that the hole pulls down, so every functional's value may include some or all of that transfer. Its values, but for PBEsol's, are from a second start, which stops sooner, with less transfer of electrons, and where a transfer is real the first may be the better.", "HSE06": 535.44, "PBEsol": 535.42}, {"member": "Ru(chd)(CO)3", "note": "1s of O in Ru(chd)(CO)3, bonded to C, and to Zr of the surface; its sort is unchecked against measurements", "r²SCAN": 538.67, "HSE06": 538.72, "PBEsol": 538.64}, {"member": "RuCpEt(CO)2", "note": "1s of O in RuCpEt(CO)2, bonded to C, and to Zr of the surface; its sort is unchecked against measurements", "r²SCAN": 538.55, "HSE06": 538.58, "PBEsol": 538.52}]}, {"quantity": "shift from the substrate's own line, of a surface atom that the species has changed, in eV", "methods_and_checks": ["Plane-wave PAW DFT in VASP 6.6.1, as the difference of total energies with and without a core hole, corrected on a surface for the hole's periodic images. Each functional takes the same structure, which r²SCAN+rVV10 in our DFT code relaxed, mostly from a learned potential's proposal. Each element's binding energies are tied to one measured line, so the functionals' agreement on their size shows little, and it's their changes between members that test them. The runs have a frozen core, and on our test molecules r²SCAN's 2p shifts of Al, Si, P and S were on average 6 to 7% larger than all-electron PySCF's, by up to 0.6 eV, and some metals' were off by as large a share or more. A small shift whose initial- and final-state parts nearly cancel can be off by a larger one. A member with unlike atoms of an element gives the sort that its note names. Unless the quantity names an element, that atom can be of another element from one member to the next, as the one that binds comes first. Outside metals each face has its own zero, its vacuum level, so a change of binding energy between faces includes that of their potentials, and spectra wouldn't show it as it stands. Members can differ in their site and coverage, and their own records have the known errors."], "members": [{"member": "RuO4", "note": "3d5/2 of surface Zr bonded to 6 O, and to O of the species; its sort is unchecked against measurements", "r²SCAN": -0.03, "HSE06": -0.02, "PBEsol": -0.02}, {"member": "Ru(chd)(CO)3", "note": "3d5/2 of surface Zr bonded to 7 O, and to O of the species; its sort is unchecked against measurements", "r²SCAN": 0.51, "HSE06": 0.56, "PBEsol": 0.47}, {"member": "RuCpEt(CO)2", "note": "3d5/2 of surface Zr bonded to 7 O, and to O of the species; its sort is unchecked against measurements", "r²SCAN": 0.5, "HSE06": 0.55, "PBEsol": 0.47}, {"member": "Ru(EtCp)2", "note": "3d5/2 of surface Zr bonded to 6 O, and to C of the species; its sort is unchecked against measurements", "r²SCAN": -0.24, "HSE06": -0.22, "PBEsol": -0.22}], "agreement": {"margin": 0.1, "all methods": {"on_each_member's_sign": {"agree": 3, "disagree": 0, "too_close_to_tell": 1}, "on_each_pair's_order": {"agree": 5, "disagree": 0, "too_close_to_tell": 1}}, "HSE06 against r²SCAN": {"on_each_member's_sign": {"agree": 3, "disagree": 0, "too_close_to_tell": 1}, "on_each_pair's_order": {"agree": 5, "disagree": 0, "too_close_to_tell": 1}, "mean_difference": 0.0325, "mean_absolute_difference_as_percent_of_the_mean_size": 10.2, "mean_absolute_difference_in_changes_between_members_as_percent_of_their_mean_size": 5.4}, "PBEsol against r²SCAN": {"on_each_member's_sign": {"agree": 3, "disagree": 0, "too_close_to_tell": 1}, "on_each_pair's_order": {"agree": 5, "disagree": 0, "too_close_to_tell": 1}, "mean_difference": -0.01, "mean_absolute_difference_as_percent_of_the_mean_size": 7.8, "mean_absolute_difference_in_changes_between_members_as_percent_of_their_mean_size": 7.9}}}, {"quantity": "C 1s binding energy from the clean face's vacuum level, in eV", "methods_and_checks": ["Plane-wave PAW DFT in VASP 6.6.1, as the difference of total energies with and without a core hole, corrected on a surface for the hole's periodic images. Each functional takes the same structure, which r²SCAN+rVV10 in our DFT code relaxed, mostly from a learned potential's proposal. Each element's binding energies are tied to one measured line, so the functionals' agreement on their size shows little, and it's their changes between members that test them. The runs have a frozen core, and on our test molecules r²SCAN's 2p shifts of Al, Si, P and S were on average 6 to 7% larger than all-electron PySCF's, by up to 0.6 eV, and some metals' were off by as large a share or more. A small shift whose initial- and final-state parts nearly cancel can be off by a larger one. A member with unlike atoms of an element gives the sort that its note names. Unless the quantity names an element, that atom can be of another element from one member to the next, as the one that binds comes first. Outside metals each face has its own zero, its vacuum level, so a change of binding energy between faces includes that of their potentials, and spectra wouldn't show it as it stands. Members can differ in their site and coverage, and their own records have the known errors."], "members": [{"member": "Ru(chd)(CO)3", "note": "1s of C in Ru(chd)(CO)3, bonded to O and Ru; its sort is unchecked against measurements", "r²SCAN": 292.49, "HSE06": 292.93, "PBEsol": 292.42}, {"member": "RuCpEt(CO)2", "note": "1s of C in RuCpEt(CO)2, bonded to O and Ru; its sort is unchecked against measurements", "r²SCAN": 292.41, "HSE06": 292.84, "PBEsol": 292.34}, {"member": "Ru(EtCp)2", "note": "1s of C in Ru(EtCp)2, bonded to H, 2 C and Ru, and to Zr of the surface; its sort is unchecked against measurements", "r²SCAN": 289.18, "HSE06": 289.28, "PBEsol": 289.27}], "agreement": {"margin": 0.1, "all methods": {"on_each_member's_sign": {"agree": 3, "disagree": 0}, "on_each_pair's_order": {"agree": 2, "disagree": 0, "too_close_to_tell": 1}}, "HSE06 against r²SCAN": {"on_each_member's_sign": {"agree": 3, "disagree": 0}, "on_each_pair's_order": {"agree": 2, "disagree": 0, "too_close_to_tell": 1}, "mean_difference": 0.323, "mean_absolute_difference_as_percent_of_the_mean_size": 0.1, "mean_absolute_difference_in_changes_between_members_as_percent_of_their_mean_size": 10.3}, "PBEsol against r²SCAN": {"on_each_member's_sign": {"agree": 3, "disagree": 0}, "on_each_pair's_order": {"agree": 2, "disagree": 0, "too_close_to_tell": 1}, "mean_difference": -0.0167, "mean_absolute_difference_as_percent_of_the_mean_size": 0.0, "mean_absolute_difference_in_changes_between_members_as_percent_of_their_mean_size": 4.8}}}]}